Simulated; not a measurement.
{"series": "Responses to fields and strains: ZnO with n Ca on cation sites, in a cell of 48 formula units, as a film at +1% strain", "what_changes": "the number n", "about": "These values are gathered from the members' own records, and the series may have further members that aren't given here. A pair of members is compared in the methods that have both. The methods disagree on it if two put it in opposite orders, each by more than any stated margin, and it's otherwise too close to tell if one is within that margin. Signs are counted likewise. A percentage is null where the mean size is within the margin. Agreement between methods doesn't show that they're right.", "quantities": [{"quantity": "the wurtzite phase's static permittivity along c", "methods_and_checks": ["DFT, for one domain at 0 K, from structures that the learned potential PET-MAD proposed. Each functional has its own relaxations. Against measurements, the static permittivity of stress-free cells in r²SCAN+rVV10 had errors of +12 to +18% (2 values) in ZnO and its alloys."], "members": [{"member": "n = 0 (Zn48O48)", "r²SCAN+rVV10": 9.77, "r²SCAN": 9.89, "PBEsol": 11.1, "LDA": 10.34}, {"member": "n = 4 (Zn44Ca4O48)", "r²SCAN+rVV10": 10.04, "r²SCAN": 10.15, "PBEsol": 11.09, "LDA": 10.41}, {"member": "n = 12 (Zn36Ca12O48)", "r²SCAN+rVV10": 10.77, "r²SCAN": 10.91, "PBEsol": 11.64, "LDA": 11.03}], "agreement": {"margin": 0.05, "all methods": {"on_each_member's_sign": {"agree": 3, "disagree": 0}, "on_each_pair's_order": {"agree": 2, "disagree": 0, "too_close_to_tell": 1}}, "r²SCAN against r²SCAN+rVV10": {"on_each_member's_sign": {"agree": 3, "disagree": 0}, "on_each_pair's_order": {"agree": 3, "disagree": 0}, "mean_difference": 0.123, "mean_absolute_difference_as_percent_of_the_mean_size": 1.2, "mean_absolute_difference_in_changes_between_members_as_percent_of_their_mean_size": 3.0}, "PBEsol against r²SCAN+rVV10": {"on_each_member's_sign": {"agree": 3, "disagree": 0}, "on_each_pair's_order": {"agree": 2, "disagree": 0, "too_close_to_tell": 1}, "mean_difference": 1.08, "mean_absolute_difference_as_percent_of_the_mean_size": 10.6, "mean_absolute_difference_in_changes_between_members_as_percent_of_their_mean_size": 46.0}, "LDA against r²SCAN+rVV10": {"on_each_member's_sign": {"agree": 3, "disagree": 0}, "on_each_pair's_order": {"agree": 3, "disagree": 0}, "mean_difference": 0.4, "mean_absolute_difference_as_percent_of_the_mean_size": 3.9, "mean_absolute_difference_in_changes_between_members_as_percent_of_their_mean_size": 31.0}}}, {"quantity": "the wurtzite phase's e33, in C/m²", "methods_and_checks": ["DFT, for one domain at 0 K, from structures that the learned potential PET-MAD proposed. Each functional has its own relaxations. Against measurements, the constants e of stress-free cells in r²SCAN+rVV10 had errors of +9 to +43% (3 values) in ZnO and its alloys."], "members": [{"member": "n = 0 (Zn48O48)", "r²SCAN+rVV10": 1.47, "r²SCAN": 1.4, "PBEsol": 1.37, "LDA": 1.44}, {"member": "n = 4 (Zn44Ca4O48)", "r²SCAN+rVV10": 1.69, "r²SCAN": 1.61, "PBEsol": 1.56, "LDA": 1.66}, {"member": "n = 12 (Zn36Ca12O48)", "r²SCAN+rVV10": 1.88, "r²SCAN": 1.85, "PBEsol": 1.87, "LDA": 1.95}], "agreement": {"margin": 0.015, "all methods": {"on_each_member's_sign": {"agree": 3, "disagree": 0}, "on_each_pair's_order": {"agree": 3, "disagree": 0}}, "r²SCAN against r²SCAN+rVV10": {"on_each_member's_sign": {"agree": 3, "disagree": 0}, "on_each_pair's_order": {"agree": 3, "disagree": 0}, "mean_difference": -0.06, "mean_absolute_difference_as_percent_of_the_mean_size": 3.6, "mean_absolute_difference_in_changes_between_members_as_percent_of_their_mean_size": 12.2}, "PBEsol against r²SCAN+rVV10": {"on_each_member's_sign": {"agree": 3, "disagree": 0}, "on_each_pair's_order": {"agree": 3, "disagree": 0}, "mean_difference": -0.08, "mean_absolute_difference_as_percent_of_the_mean_size": 4.8, "mean_absolute_difference_in_changes_between_members_as_percent_of_their_mean_size": 29.3}, "LDA against r²SCAN+rVV10": {"on_each_member's_sign": {"agree": 3, "disagree": 0}, "on_each_pair's_order": {"agree": 3, "disagree": 0}, "mean_difference": 0.00333, "mean_absolute_difference_as_percent_of_the_mean_size": 2.6, "mean_absolute_difference_in_changes_between_members_as_percent_of_their_mean_size": 24.4}}}, {"quantity": "the wurtzite phase's d33 with its plane clamped, in pm/V", "methods_and_checks": ["DFT, for one domain at 0 K, from structures that the learned potential PET-MAD proposed. Each functional has its own relaxations. Against measurements, the constants d of stress-free cells in r²SCAN+rVV10 had errors of +71 to +122% (2 values) in ZnO and its alloys."], "members": [{"member": "n = 0 (Zn48O48)", "r²SCAN+rVV10": 7.26, "r²SCAN": 6.98, "PBEsol": 6.96, "LDA": 6.64}, {"member": "n = 4 (Zn44Ca4O48)", "r²SCAN+rVV10": 10.11, "r²SCAN": 9.64, "PBEsol": 9.46, "LDA": 9.25}, {"member": "n = 12 (Zn36Ca12O48)", "r²SCAN+rVV10": 14.26, "r²SCAN": 14.13, "PBEsol": 14.95, "LDA": 14.29}], "agreement": {"margin": 0.05, "all methods": {"on_each_member's_sign": {"agree": 3, "disagree": 0}, "on_each_pair's_order": {"agree": 3, "disagree": 0}}, "r²SCAN against r²SCAN+rVV10": {"on_each_member's_sign": {"agree": 3, "disagree": 0}, "on_each_pair's_order": {"agree": 3, "disagree": 0}, "mean_difference": -0.293, "mean_absolute_difference_as_percent_of_the_mean_size": 2.8, "mean_absolute_difference_in_changes_between_members_as_percent_of_their_mean_size": 4.9}, "PBEsol against r²SCAN+rVV10": {"on_each_member's_sign": {"agree": 3, "disagree": 0}, "on_each_pair's_order": {"agree": 3, "disagree": 0}, "mean_difference": -0.0867, "mean_absolute_difference_as_percent_of_the_mean_size": 5.2, "mean_absolute_difference_in_changes_between_members_as_percent_of_their_mean_size": 19.1}, "LDA against r²SCAN+rVV10": {"on_each_member's_sign": {"agree": 3, "disagree": 0}, "on_each_pair's_order": {"agree": 3, "disagree": 0}, "mean_difference": -0.483, "mean_absolute_difference_as_percent_of_the_mean_size": 4.8, "mean_absolute_difference_in_changes_between_members_as_percent_of_their_mean_size": 12.7}}}, {"quantity": "the wurtzite phase's thickness coupling kt², in %", "methods_and_checks": ["DFT, for one domain at 0 K, from structures that the learned potential PET-MAD proposed. Each functional has its own relaxations. This quantity wasn't checked against measurements in ZnO."], "members": [{"member": "n = 0 (Zn48O48)", "r²SCAN+rVV10": 11.0, "r²SCAN": 10.1, "PBEsol": 8.9, "LDA": 9.5}, {"member": "n = 4 (Zn44Ca4O48)", "r²SCAN+rVV10": 16.1, "r²SCAN": 14.7, "PBEsol": 13.1, "LDA": 14.3}, {"member": "n = 12 (Zn36Ca12O48)", "r²SCAN+rVV10": 22.0, "r²SCAN": 21.3, "PBEsol": 21.3, "LDA": 22.2}], "agreement": {"margin": 0.15, "all methods": {"on_each_member's_sign": {"agree": 3, "disagree": 0}, "on_each_pair's_order": {"agree": 3, "disagree": 0}}, "r²SCAN against r²SCAN+rVV10": {"on_each_member's_sign": {"agree": 3, "disagree": 0}, "on_each_pair's_order": {"agree": 3, "disagree": 0}, "mean_difference": -1.0, "mean_absolute_difference_as_percent_of_the_mean_size": 6.1, "mean_absolute_difference_in_changes_between_members_as_percent_of_their_mean_size": 6.4}, "PBEsol against r²SCAN+rVV10": {"on_each_member's_sign": {"agree": 3, "disagree": 0}, "on_each_pair's_order": {"agree": 3, "disagree": 0}, "mean_difference": -1.93, "mean_absolute_difference_as_percent_of_the_mean_size": 11.8, "mean_absolute_difference_in_changes_between_members_as_percent_of_their_mean_size": 20.9}, "LDA against r²SCAN+rVV10": {"on_each_member's_sign": {"agree": 3, "disagree": 0}, "on_each_pair's_order": {"agree": 3, "disagree": 0}, "mean_difference": -1.03, "mean_absolute_difference_as_percent_of_the_mean_size": 7.1, "mean_absolute_difference_in_changes_between_members_as_percent_of_their_mean_size": 18.2}}}, {"quantity": "the wurtzite phase's C33, in GPa", "methods_and_checks": ["DFT, for one domain at 0 K, from structures that the learned potential PET-MAD proposed. Each functional has its own relaxations. Against measurements, the stiffness of stress-free cells in r²SCAN+rVV10 had errors of −19 to +14% (5 values) in ZnO and its alloys."], "members": [{"member": "n = 0 (Zn48O48)", "r²SCAN+rVV10": 202.0, "r²SCAN": 201.0, "PBEsol": 198.0, "LDA": 218.0}, {"member": "n = 4 (Zn44Ca4O48)", "r²SCAN+rVV10": 167.0, "r²SCAN": 167.0, "PBEsol": 165.0, "LDA": 180.0}, {"member": "n = 12 (Zn36Ca12O48)", "r²SCAN+rVV10": 132.0, "r²SCAN": 131.0, "PBEsol": 125.0, "LDA": 137.0}], "agreement": {"margin": 1.5, "all methods": {"on_each_member's_sign": {"agree": 3, "disagree": 0}, "on_each_pair's_order": {"agree": 3, "disagree": 0}}, "r²SCAN against r²SCAN+rVV10": {"on_each_member's_sign": {"agree": 3, "disagree": 0}, "on_each_pair's_order": {"agree": 3, "disagree": 0}, "mean_difference": -0.667, "mean_absolute_difference_as_percent_of_the_mean_size": 0.4, "mean_absolute_difference_in_changes_between_members_as_percent_of_their_mean_size": 1.4}, "PBEsol against r²SCAN+rVV10": {"on_each_member's_sign": {"agree": 3, "disagree": 0}, "on_each_pair's_order": {"agree": 3, "disagree": 0}, "mean_difference": -4.33, "mean_absolute_difference_as_percent_of_the_mean_size": 2.6, "mean_absolute_difference_in_changes_between_members_as_percent_of_their_mean_size": 7.1}, "LDA against r²SCAN+rVV10": {"on_each_member's_sign": {"agree": 3, "disagree": 0}, "on_each_pair's_order": {"agree": 3, "disagree": 0}, "mean_difference": 11.3, "mean_absolute_difference_as_percent_of_the_mean_size": 6.8, "mean_absolute_difference_in_changes_between_members_as_percent_of_their_mean_size": 15.7}}}]}